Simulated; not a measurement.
{"formula": "TiNiPt2", "space_group": "P4/mmm", "property": "Bader charges", "method": {"name": "r²SCAN, with Bader's analysis of the density", "program": "our DFT code", "known_error": "In our tests on over 100 crystals, our DFT code's and VASP's mean charges of an element differed by 0.01 e in the median, and by about 0.3 e at most, in perchlorates, where our DFT code's match a calculation with all the electrons."}, "notes": ["A Bader charge is not an oxidation state: in a salt it's usually smaller, and in an alloy it also counts how the atoms share the space.", "Our own script averages the atoms' charges, and gives any maximum of the density on a bond between two like atoms of a non-metal or metalloid to those atoms.", "Electrons between the atoms, as in an electride, count as an atom's unless the density has a maximum there.", "The values leave out spin–orbit coupling."], "structure": {"cell": {"a": 3.864, "c": 3.726}, "sites": [["Ti", "1a", 0, 0, 0], ["Ni", "1c", 0.5, 0.5, 0], ["Pt", "2e", 0, 0.5, 0.5]], "relaxed_in": "r²SCAN", "starting_structure": "a calculated one from the Alexandria database"}, "values": {"mean_charges_e": {"Ti": 1.64, "Ni": 0.04, "Pt": -0.84}, "mean_basin_volumes_Å3": {"Ti": 8.7, "Ni": 11.2, "Pt": 17.9}}, "ground_state": {"method": "r²SCAN", "program": "our DFT code", "energy_above_hull_meV_per_atom": 0, "magnetic_order": "none"}, "run_times": {"this_property": ["Our DFT code, r²SCAN single point with Bader charges (4 atoms, 3,718 k-points): 23 s on 4 vCPUs (AMD EPYC)."]}}